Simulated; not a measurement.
{"layers_of": "iPr-dad", "formula": "C8H16N2", "series": "Only the coverage changes.", "abbreviations": {"iPr-dad": "1,4-diisopropyl-1,4-diazabutadiene, C8H16N2"}, "face": "NiSi(010)", "about": "Part of a network of reactions for the thermal atomic layer deposition of NiSi on itself. The slab was cut from the crystal at rev-vdW-DF2's lattice (a = 5.156, b = 3.364, c = 5.600 Å), and is 6.7 Å thick, with its lowest 40% of atoms held and Ni and Si outermost. In rev-vdW-DF2 its surface energy is 16% above that of the lowest face that was tried, (111), at chemical potentials midway between those of the film's equilibria with its two neighbouring solids. In rev-vdW-DF2's tests of this slab with Cl, CO and an adatom, a finer k-mesh than the energies' moved an energy of adsorption by up to 0.01 eV (0.9%), a wider cell (where the site was the same) by 0.05 eV (3.9%), and more held layers by 0.03 eV (2.3%), where the percentages are of those energies' mean size. Large adsorbates in the wide cell also shift the top atoms sideways, by up to 0.5 Å, which those tests don't cover. ", "method": "Plane-wave PAW DFT in our DFT code. rev-vdW-DF2 made the structures and vibrations, from starts that learned potentials proposed, and r²SCAN+rVV10, optB88-vdW and RPBE are single points on those structures. optB88-vdW is close kin to rev-vdW-DF2, so their agreement shows little. RPBE has no dispersion, so it binds large fragments too weakly, to the slab and to each other. A star marks what is adsorbed. Energies are electronic, with no zero-point energy unless they say so. PET-MAD ran with D3 dispersion. The slab is Ni60Si60, with its lowest 48 atoms held, in a cell of 1.73 nm² by 27.5 Å, with a dipole correction. Its k-mesh is 2×2 shifted for structures and 3×3 shifted for energies, which are extrapolated from a Gaussian smearing of 0.2 eV. Each energy had a search for lower electronic states. rev-vdW-DF2's also tested for a magnet, and the other methods have spin only where it found one. Each layer is the lowest that was found with every copy whole and touching the slab, and with no atom of the slab over about 1.8 Å from its site. It has to repeat with the cell, so an order that doesn't fit is missed. Copies may not come within bonding distance, of about 1.25 single bonds, except by metal, Si or B atoms, or as bare P. Nothing here tests a layer against breaking up, or against a compound of the film. The cell holds only a few copies, and some counts can't pack evenly in it. So where the binding jumps, and by how much, depends on the cell as well as on the ligand. ", "known_errors": ["Against 9 binding energies of H, O and small molecules on Ru, Rh and Ir, derived from measurements, the mean absolute error was 0.33 eV (29% of the mean size) in rev-vdW-DF2, 0.49 (43%) in r²SCAN+rVV10, 0.33 (29%) in optB88-vdW and 0.29 (25%) in RPBE. In rev-vdW-DF2, all of them were too strong. RPBE's error is mostly that of NH₃ and two alkanes, which it binds too weakly or not at all. In rev-vdW-DF2, 7 differences between them of over 0.2 eV (0.61 on average) were 25% off, and 100% had the right sign. So rev-vdW-DF2 missed our pass mark (0.2 eV and 25%, with differences under 50% off and 85% right in sign). Trends between faces are barely tested. No measured case had a halogen, a precursor or a large ligand, or was on Mo or a compound.", "Against the 7 densest layers seen in vacuum on Ru and Rh, the mean absolute error was 0.10 of a layer (17% of the mean size) in rev-vdW-DF2, 0.14 (23%) in r²SCAN+rVV10, 0.10 (17%) in optB88-vdW and 0.08 (14%) in RPBE. Ours end where one more molecule binds by under 30 kT, partly at assumed temperatures, and Cl's and Br's were 56% and 31% too dense in rev-vdW-DF2, though slow sticking may limit the measured ones. Against 2 measured falls of binding with coverage on Ru, the mean absolute error was 0.18 eV (41% of the mean size) in rev-vdW-DF2, 0.15 (34%) in r²SCAN+rVV10, 0.18 (40%) in optB88-vdW and 0.07 (16%) in RPBE. So rev-vdW-DF2 met our pass mark (20% in the layers, and 0.2 eV and 50% in the falls). No measured case was of a large ligand, or on Mo or a compound.", "For 42 random fragments and faces, a search twice as long from another seed differed by 0.010 eV a copy on average over 216 counts (4% of their mean change with coverage), and 0.24 at worst, where no atom of the slab had moved by over 0.8 Å. Where one had, it was 0.037 eV a copy on average over 69 counts (11% of their mean change with coverage), and 0.23 at worst.", "In 54 random cases with no spin in the narrower cells, VASP's r²SCAN+rVV10 gave the changes in a copy's mean energy with coverage within 0.011 eV of this program's on average (2.4% of their mean size), and 0.05 eV at worst."], "search": "At each count the learned potential PET-MAD began 80 to 112 relaxations, of ordered and random arrangements and of changes to the lowest. Another learned potential also ranked the lowest, with short anneals. DFT relaxed up to 5 of each count, and a lower one may exist.", "reaction": "iPr-dad(g) → iPr-dad*", "how_to_read": "A further copy's energy is the mean for those added since the row before. Structures have z from the clean slab's highest atom, and leave out H. Distances between copies leave out H.", "clean_face_in_rev-vdW-DF2": {"sides_Å": [[15.23, 0.0], [-4.75, 11.38]], "repeats_of_its_smallest_cell": 6, "work_function_eV": 5.02, "highest_atoms_Å": "Si 7.90 1.00 -1.63; Si 7.28 8.59 -1.63; Si 0.29 1.00 -1.63; Si -0.33 8.59 -1.63; Si 3.78 4.80 -1.63; Si 11.40 4.80 -1.63; Si 8.27 4.17 -1.63; Si 12.39 0.38 -1.63; Si 0.66 4.17 -1.63; Si 4.78 0.38 -1.63; Si 4.15 7.96 -1.63; Si 11.76 7.96 -1.63; Ni 6.05 4.98 -1.65; Ni 10.17 1.19 -1.65; Ni -1.56 4.98 -1.65; Ni 2.56 1.19 -1.65; Ni 1.94 8.78 -1.65; Ni 9.55 8.78 -1.65; Ni 4.78 2.65 -1.65; Ni 4.16 10.24 -1.65; Ni 12.39 2.65 -1.65; Ni -3.46 10.24 -1.65; Ni 0.66 6.44 -1.65; Ni 8.27 6.44 -1.65; Si 6.66 6.65 -0.01; Si 10.78 2.85 -0.01; Si -0.95 6.65 -0.01; Si 3.17 2.85 0.00; Si 2.54 10.44 0.00; Si 10.15 10.44 -0.01; Si 6.39 3.39 0.00; Si 5.76 10.98 0.00; Si -1.22 3.39 0.00; Si -1.85 10.98 0.00; Si 2.27 7.19 0.00; Si 9.88 7.18 0.00; Ni 8.53 2.56 -0.10; Ni 7.90 10.15 -0.10; Ni 0.92 2.56 -0.10; Ni 0.29 10.15 -0.10; Ni 4.41 6.36 -0.10; Ni 12.02 6.36 -0.10; Ni 9.77 4.92 -0.10; Ni 13.89 1.12 -0.10; Ni 2.16 4.92 -0.09; Ni 6.28 1.13 -0.09; Ni 5.65 8.71 -0.10; Ni -1.96 8.71 -0.10"}, "layers": [{"copies": 1, "per_nm²": 0.6, "each_further_copy_eV": {"r²SCAN+rVV10": -3.51, "optB88-vdW": -3.09, "RPBE": -0.85, "signs": "agree"}, "in_rev-vdW-DF2": {"copies_by_their_bonds": {"C to 1 Ni; C to 1 Si; N to 1 Ni and 1 Si; N to 1 Si": 1}, "bonds_to_the_slab_Å": {"C–Ni": "2.00", "C–Si": "1.97", "N–Ni": "2.21", "N–Si": "1.76 to 1.82"}, "mean_bader_charge_e": -2.04, "work_function_eV": 4.2, "largest_move_of_a_slab_atom_Å": 0.25, "structure_Å": "C 5.66 6.18 2.88; C 6.37 7.53 2.81; C 5.46 8.65 3.31; N 6.88 7.84 1.43; C 7.98 8.82 1.43; C 9.42 8.28 1.57; N 10.32 9.42 1.51; C 11.11 9.82 2.68; C 10.22 10.31 3.82; C 12.08 8.72 3.13"}}, {"copies": 2, "per_nm²": 1.2, "each_further_copy_eV": {"rev-vdW-DF2": -2.98, "r²SCAN+rVV10": -3.46, "optB88-vdW": -3.05, "RPBE": -0.19, "range": "3.27 eV, 135% of their mean size (0.48 eV without RPBE)", "signs": "agree"}, "mean_of_all_copies_eV": {"rev-vdW-DF2": -3.02, "r²SCAN+rVV10": -3.49, "RPBE": -0.52}, "in_rev-vdW-DF2": {"copies_by_their_bonds": {"C to 1 Ni; C to 1 Ni and 1 Si; N to 1 Si; N to 2 Si": 1, "C to 1 Ni; C to 1 Si; N to 1 Ni and 1 Si; N to 1 Si": 1}, "bonds_to_the_slab_Å": {"C–Ni": "2.03 to 2.16", "C–Si": "1.97 to 2.42", "N–Ni": "2.24", "N–Si": "1.76 to 2.05"}, "to_the_nearest_other_copy_Å": "3.51", "mean_bader_charge_e": -1.89, "work_function_eV": 3.65, "largest_move_of_a_slab_atom_Å": 0.21, "structure_Å": "C 10.09 -0.05 3.24; C 10.08 1.25 2.44; C 10.27 2.47 3.33; N 11.08 1.22 1.29; C 12.44 0.96 1.71; C 13.43 1.93 1.92; N 13.24 3.33 1.70; C 13.52 4.14 2.92; C 12.62 5.37 3.00; C 15.00 4.51 3.06; C 7.29 5.98 3.16; C 6.55 7.28 2.80; C 5.04 7.11 2.94; N 6.94 7.76 1.44; C 8.04 8.75 1.41; C 9.49 8.23 1.55; N 10.37 9.39 1.50; C 11.10 9.85 2.70; C 10.16 10.20 3.86; C 12.15 8.84 3.15"}}, {"copies": 3, "per_nm²": 1.7, "each_further_copy_eV": {"rev-vdW-DF2": -2.35, "r²SCAN+rVV10": -2.92, "optB88-vdW": -2.47, "RPBE": 0.48, "range": "3.40 eV, 165% of their mean size (0.57 eV without RPBE)", "signs": "differ, but only by RPBE's"}, "mean_of_all_copies_eV": {"rev-vdW-DF2": -2.8, "r²SCAN+rVV10": -3.3, "optB88-vdW": -2.87, "RPBE": -0.19}, "in_rev-vdW-DF2": {"copies_by_their_bonds": {"C to 1 Ni; C to 1 Ni and 1 Si; N to 1 Si; N to 2 Si": 1, "C to 1 Ni and 1 Si; C to 1 Si; N to 1 Si (×2)": 1, "C to 1 Ni; C to 1 Si; N to 1 Ni and 1 Si; N to 1 Si": 1}, "bonds_to_the_slab_Å": {"C–Ni": "2.02 to 2.13", "C–Si": "1.96 to 2.42", "N–Ni": "2.16", "N–Si": "1.77 to 2.08"}, "to_the_nearest_other_copy_Å": "3.36 to 3.37", "mean_bader_charge_e": -2.01, "work_function_eV": 3.43, "largest_move_of_a_slab_atom_Å": 0.24}}, {"copies": 4, "per_nm²": 2.3, "each_further_copy_eV": {"rev-vdW-DF2": -1.53, "r²SCAN+rVV10": -1.94, "optB88-vdW": -1.77, "RPBE": 1.35, "range": "3.29 eV, 200% of their mean size (0.41 eV without RPBE)", "signs": "differ, but only by RPBE's"}, "mean_of_all_copies_eV": {"rev-vdW-DF2": -2.48, "r²SCAN+rVV10": -2.96, "optB88-vdW": -2.59, "RPBE": 0.2}, "in_rev-vdW-DF2": {"copies_by_their_bonds": {"C to 1 Ni and 1 Si; C to 1 Si; N to 1 Si (×2)": 1, "C to 1 Ni; C to 1 Ni and 1 Si; N to 1 Si; N to 2 Si": 1, "C to 1 Ni; C to 1 Ni and 1 Si; N to 1 Si (×2)": 1, "C to 1 Si; N to 1 Si": 1}, "bonds_to_the_slab_Å": {"C–Ni": "2.06 to 2.26", "C–Si": "1.96 to 2.43", "N–Si": "1.75 to 2.14"}, "to_the_nearest_other_copy_Å": "3.16 to 3.35", "mean_bader_charge_e": -1.7, "work_function_eV": 3.35, "largest_move_of_a_slab_atom_Å": 0.25}}, {"copies": 5, "per_nm²": 2.9, "each_further_copy_eV": {"rev-vdW-DF2": 0.35, "r²SCAN+rVV10": -0.09, "optB88-vdW": 0.04, "RPBE": 3.43, "range": "3.52 eV, 360% of their mean size (0.44 eV without RPBE)", "signs": "differ"}, "mean_of_all_copies_eV": {"rev-vdW-DF2": -1.92, "r²SCAN+rVV10": -2.38, "optB88-vdW": -2.07, "RPBE": 0.84}, "in_rev-vdW-DF2": {"copies_by_their_bonds": {"C to 1 Si; N to 1 Si": 3, "C to 1 Ni; C to 1 Ni and 1 Si; N to 1 Si; N to 2 Si": 1, "C to 1 Ni; C to 1 Ni and 1 Si; N to 1 Si (×2)": 1}, "bonds_to_the_slab_Å": {"C–Ni": "2.06 to 2.16", "C–Si": "1.96 to 2.38", "N–Si": "1.74 to 2.09"}, "to_the_nearest_other_copy_Å": "3.08 to 3.20", "mean_bader_charge_e": -1.46, "work_function_eV": 3.4, "largest_move_of_a_slab_atom_Å": 0.27}}, {"copies": 6, "per_nm²": 3.5, "mean_of_all_copies_eV": {"rev-vdW-DF2": -0.5, "r²SCAN+rVV10": -0.86, "optB88-vdW": -0.68, "RPBE": 2.45}, "in_rev-vdW-DF2": {"copies_by_their_bonds": {"C to 1 Si; N to 1 Si": 3, "C to 1 Ni; C to 1 Ni and 1 Si; N to 1 Si; N to 2 Si": 1, "C to 1 Ni; C to 1 Ni and 1 Si; N to 1 Si (×2)": 1, "N to 1 Si": 1}, "bonds_to_the_slab_Å": {"C–Ni": "2.04 to 2.18", "C–Si": "1.96 to 2.39", "N–Si": "1.75 to 2.15"}, "to_the_nearest_other_copy_Å": "2.84 to 3.01", "mean_bader_charge_e": -1.26, "work_function_eV": 3.13, "moment_of_the_cell_μB": 0.49, "largest_move_of_a_slab_atom_Å": 1.58, "structure_Å": "C 8.56 2.74 5.74; C 7.22 2.21 5.20; C 6.27 2.20 6.42; N 6.70 3.06 4.13; C 6.30 2.58 3.01; C 5.63 3.44 1.94; N 4.20 3.11 1.86; C 3.37 3.86 2.86; C 3.18 5.29 2.38; C 3.83 3.97 4.31; C 5.76 8.30 5.28; C 5.42 6.85 4.97; C 5.91 5.96 6.12; N 5.88 6.31 3.68; C 6.74 6.95 2.98; C 7.43 6.40 1.76; N 8.85 6.77 1.80; C 9.52 6.18 3.00; C 9.12 6.67 4.41; C 9.27 4.68 3.05; C -0.47 6.57 4.01; C 0.01 5.91 2.73; C 0.38 4.50 3.14; N -0.92 5.94 1.59; C -2.31 5.93 1.85; C -3.15 4.86 1.52; N -2.71 3.54 1.18; C -2.24 2.83 2.44; C -2.40 1.36 2.27; C -2.84 3.30 3.76; C -3.91 14.46 6.18; C -4.18 13.03 5.73; C -5.44 12.52 6.44; N -4.30 12.93 4.26; C -3.73 11.91 3.74; C -3.70 11.53 2.28; N -4.74 10.64 1.81; C -5.53 9.77 2.69; C -6.95 9.73 2.17; C -5.64 10.14 4.16; C 2.51 8.93 3.78; C 2.14 8.62 2.33; C 0.72 8.86 1.97; N 3.01 9.30 1.38; C 4.28 8.77 1.54; C 5.43 9.54 1.69; N 5.37 10.97 1.64; C 4.70 11.62 2.75; C 4.46 13.07 2.43; C 5.48 11.51 4.07; C -0.82 12.39 4.15; C -0.32 10.99 3.98; C 0.23 10.49 5.32; N -1.40 10.17 3.38; C -2.07 9.46 4.30; C -2.97 8.41 4.06; N -3.45 7.54 4.91; C -3.33 7.62 6.36; C -3.89 8.90 7.00; C -1.93 7.30 6.91"}}], "denser_layers": "The search stopped once further copies bound over 3.5 eV more weakly than a lone one on PET-MAD. Beyond 5 in the cell further copies are unbound against iPr-dad(g) in every method, so those rows are forced packings. A real layer may saturate well before that, or take up more by rebuilding the face further.", "whether_the_methods_agree_on_further_copies": {"margin_eV": 0.05, "on_each_member's_sign": {"agree": 2, "disagree": 3}, "on_each_pair's_order": {"agree": 9, "disagree": 0, "too_close_to_tell": 1}}, "doubts": ["Some of these results are doubtful; see the notes after them."], "notes_on_the_results": {"doubts": ["With 6 in the cell, atoms of the slab move by up to 1.6 Å, which the listed structures don't show. So those energies include a lifting of atoms or a rebuilding of the face, which wasn't searched for itself. They can lie several eV a cell above the lowest, so no further copy's energy is listed between such a row and the next."]}, "run_times": ["a search for a fragment's layers with the learned potential PET-MAD (276 atoms): 12,532 s on 16 vCPUs (AMD EPYC).", "anneals by molecular dynamics, and relaxations with a learned potential, and not DFT, 6 runs (146 to 276 atoms): 100 to 166 s each on one shared H100.", "relaxations with a learned potential, and not DFT, 6 runs (146 to 276 atoms): 2 to 4 s each on one shared H100.", "rev-vdW-DF2 relaxation of a slab in our DFT code, 24 runs (120 to 276 atoms): 128 to 2,736 s each on 16 vCPUs (AMD EPYC, Intel Xeon).", "rev-vdW-DF2 single point on a slab in our DFT code, with a search for lower electronic states, 4 runs (120 to 172 atoms): 47 to 2,034 s each on 16 vCPUs (AMD EPYC, Intel Xeon).", "r²SCAN+rVV10 single point on a slab in our DFT code, with a search for lower electronic states, 4 runs (120 to 198 atoms): 372 to 1,125 s each on 16 vCPUs (AMD EPYC, Intel Xeon).", "optB88-vdW single point on a slab in our DFT code, with a search for lower electronic states, 4 runs (120 to 198 atoms): 124 to 498 s each on 16 vCPUs (AMD EPYC, Intel Xeon).", "RPBE single point on a slab in our DFT code, with a search for lower electronic states, 4 runs (120 to 198 atoms): 61 to 223 s each on 16 vCPUs (AMD EPYC, Intel Xeon).", "a run of our DFT code that needed more memory (198 atoms): 1,297 s on 16 vCPUs (Intel Xeon).", "rev-vdW-DF2 single point on a slab in our DFT code, with a search for lower electronic states, 4 runs (198 to 276 atoms): 471 to 1,744 s each on 32 vCPUs (AMD EPYC, Intel Xeon).", "r²SCAN+rVV10 single point on a slab in our DFT code, with a search for lower electronic states, 3 runs (224 to 276 atoms): 303 to 413 s each on 32 vCPUs (AMD EPYC, Intel Xeon).", "optB88-vdW single point on a slab in our DFT code, with a search for lower electronic states, 3 runs (224 to 276 atoms): 75 to 570 s each on 32 vCPUs (AMD EPYC, Intel Xeon).", "RPBE single point on a slab in our DFT code, with a search for lower electronic states, 3 runs (224 to 276 atoms): 172 to 298 s each on 32 vCPUs (AMD EPYC, Intel Xeon)."]}